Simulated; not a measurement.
{"title": "The binding of Si–O pairs in Al", "host": {"structure": "face-centred cubic", "space_group": "Fm-3m (225)", "sites_in_the_supercell": 108, "its_shortest_side_Å": 12.0}, "method": "Plane-wave PAW DFT in VASP 6.6.1, at 0 K and with no zero-point energy, in one periodic supercell of the ideal crystal. The learned potential PET-MAD proposed starts, and r²SCAN relaxed them. PBEsol and RPBE are single points on those structures, scaled to each one's own volume, and might themselves prefer others. r²SCAN is corrected to a denser k-mesh, on which the other two ran self-consistently. All three share r²SCAN's correction for elastic images. Relaxations were at a fixed lattice, at 420 eV on a 2×2×2 shifted mesh. The pairs' began shaken, and any symmetry that they nearly ended with was then made exact. The guests' values are from final single points at 500 eV, on a 4×4×4 shifted mesh in r²SCAN, with Gaussian smearing of 0.2 eV extrapolated to none. The denser mesh is 6×6×6 shifted, with r²SCAN's density held, so VASP warns of its stress and forces, which aren't used. The potential relaxed 35 placings of the pair, and r²SCAN 3 of those: the nearest few, and the potential's lowest. So a lower form, or a bound one further apart, can have been missed. Sites are compared without the correction for images, with a replaced atom going to the bulk. No run with a guest had spin.", "definitions": "A binding energy is the total energy of the two lone guests' cells, less that of the pair's cell and the perfect one, so it's positive where they attract. It's corrected for each cell's elastic energy with its periodic images, by point dipoles in an anisotropic continuum, from r²SCAN's stresses and stiffness in all three methods. Each guest is on the site that r²SCAN found lowest for it alone, of those listed as tried, and may shift in a pair. Only the lowest place of each sort is given, and another, such as a second kind of void, can lie within 0.03 eV. The host lacks only the atoms that the guests replace. No further vacancy, antisite or third guest takes part, and nothing precipitates, though any of those may lie far lower. Spins are collinear, with no spin–orbit coupling. A relaxation volume is that by which the free crystal would swell, and a moment is that in the atom's own sphere. A guest's neighbours are the host's atoms up to 0.35 Å beyond its nearest. A lone guest's offset of under 0.1 Å from its site may only be left from a shaken start.", "lab_check": "Pairs of a substitutional and an interstitial guest missed our mark against measurements. For O with Ti, V and Ta in Nb, r²SCAN binds too weakly by 0.19, 0.14 and 0.24 eV (27, 25 and 80%), so its mean error is 37% of their mean binding, where the mark was 30%. The signs and the order are right. Those measurements (Lauf and Altstetter, Acta Metall. 27, 1979) rest on a model of trapping in alloys of a few per cent. No other host, and no interstitial but O, was checked.", "known_errors": "The cell's size is probably the largest error. Going from 108 to 256 atoms moved r²SCAN's binding energy of the closest pair by 0.004 eV (2%) for Al–Al in Cu and 0.005 (10%) for Cu–Cu in Al, but by 0.08 (48%) for Ti–O in Al, whose greatest fell by 0.06 (60%). So one of under about 0.1 eV may be the cell's, even where the methods agree. Relaxing at the coarser settings can leave 0.02 eV, which is 20% of a weak binding of 0.1 eV. In five cases, denser meshes moved r²SCAN's by up to 0.024 eV (at most 14% of a case's largest), and the other two methods', with the shared correction, by up to 0.04 (at most 42%). In two, a higher cutoff with harder datasets moved them by up to 0.008 eV (5%). Those tests moved a lone guest's relaxation volume by up to 1.3 Å³ (20%). A harder search with the same potential, from another seed, found no lower pair in 6 of 6 cases. All these tests were in Al or Cu, but for one of the self-consistent mesh in Mo. Halving the smearing moves a binding energy by 0.005 eV on average (5% of a weak one), and by up to 0.025. No second code has repeated these values.", "host's_volume_per_atom_Å³": {"r²SCAN": 15.85, "PBEsol": 16.19, "RPBE": 16.76}, "lone_guests_in_r²SCAN": {"Si": {"site": "in place of Al", "neighbours_Å": "12 Al at 2.80", "off_its_site_Å": 0.0, "Bader_charge": -1.66, "relaxation_volume_Å³": -2.0, "principal_elastic_dipoles_eV": [-1.2, -1.2, -1.2]}, "O": {"site": "between the sites", "other_sites_tried_eV_above_it": {"off-centre in a vacancy of Al": 0.64}, "neighbours_Å": "4 Al at 1.87", "Bader_charge": -1.86, "relaxation_volume_Å³": 8.4, "principal_elastic_dipoles_eV": [4.9, 4.9, 4.9]}}, "pairs": [{"distance_Å": 1.88, "binding_energy_eV": {"r²SCAN": -0.456, "PBEsol": -0.409, "RPBE": -0.421}, "of_which_the_corrections_eV": {"for_images": -0.004, "r²SCAN's_to_the_densest_mesh": -0.029}, "r²SCAN": {"shared_neighbours": 0, "host's_largest_move_Å": 0.14, "Si": {"neighbours_Å": "3 Al at 2.70, 6 Al at 2.82", "off_its_site_Å": 0.21, "Bader_charge": -1.02}, "O": {"neighbours_Å": "3 Al at 1.89", "Bader_charge": -1.83}}}, {"distance_Å": 3.29, "binding_energy_eV": {"r²SCAN": 0.041, "PBEsol": 0.022, "RPBE": 0.021}, "of_which_the_corrections_eV": {"for_images": -0.003, "r²SCAN's_to_the_densest_mesh": -0.023}, "r²SCAN": {"shared_neighbours": 2, "host's_largest_move_Å": 0.16, "Si": {"neighbours_Å": "2 Al at 2.78, 1 Al at 2.79, 2 Al at 2.80, 2 Al at 2.82, 1 Al at 2.83, 2 Al at 2.84, 2 Al at 2.87", "off_its_site_Å": 0.04, "Bader_charge": -1.64}, "O": {"neighbours_Å": "2 Al at 1.87, 2 Al at 1.88", "Bader_charge": -1.85}}}, {"distance_Å": 4.41, "binding_energy_eV": {"r²SCAN": -0.007, "PBEsol": -0.003, "RPBE": -0.006}, "of_which_the_corrections_eV": {"for_images": -0.004, "r²SCAN's_to_the_densest_mesh": -0.012}, "r²SCAN": {"shared_neighbours": 1, "host's_largest_move_Å": 0.16, "Si": {"neighbours_Å": "1 Al at 2.73, 1 Al at 2.76, 2 Al at 2.78, 2 Al at 2.79, 2 Al at 2.81, 2 Al at 2.84, 2 Al at 2.85", "off_its_site_Å": 0.06, "Bader_charge": -1.65}, "O": {"neighbours_Å": "3 Al at 1.87, 1 Al at 1.88", "Bader_charge": -1.86}}}], "greatest_binding_energy_of_these_eV": {"r²SCAN": 0.041, "PBEsol": 0.022, "RPBE": 0.021}, "the_methods'_agreement": {"the_closest_form": "repels in r²SCAN, PBEsol and RPBE", "each_method's_lowest_form": "attracts in r²SCAN, PBEsol and RPBE", "methods_that_prefer_another_form_than_r²SCAN's_by_over_0.02_eV": "none"}, "pairing_constant": {"about": "The number of pairs over the product of the lone guests' numbers, all three counted per host atom, in a dilute solution at equilibrium. It's summed over the listed forms that bind, each by its number of orientations, and has no vibrational or magnetic entropy, so it's good only to an order of magnitude at best. It's less sure where a lone guest rattles on its site, as F does in Cu, whose 24 orientations could as well count as one. The guests may not move fast enough to reach it.", "log10_at_100_°C": {"r²SCAN": 1.6, "PBEsol": 1.4, "RPBE": 1.4}, "log10_at_400_°C": {"r²SCAN": 1.4, "PBEsol": 1.2, "RPBE": 1.2}}, "atoms_near_r²SCAN's_lowest_pair_Å": "Si 0.00 0.00 0.00; O 0.97 0.97 -2.99; Al 2.05 -0.11 -1.93; Al -0.11 2.05 -1.93; Al -0.11 -0.11 -4.09; Al 2.05 2.05 -4.09; Al 1.97 -0.02 1.96; Al -0.02 1.97 1.96; Al 1.98 1.98 0.01; Al -2.01 -0.02 1.95; Al -0.02 -2.01 1.95; Al -2.00 -2.00 -0.03; Al -2.04 1.97 -0.01; Al 1.97 -2.04 -0.01; Al -2.04 -0.02 -2.02; Al -0.02 -2.04 -2.02; Al 1.97 4.00 -2.02; Al 4.00 1.97 -2.02; Al -2.04 1.97 -4.01; Al 1.97 -2.04 -4.01; Al -0.02 3.99 -4.01; Al 3.99 -0.02 -4.01; Al 1.97 -0.02 -6.04; Al -0.02 1.97 -6.04", "doubts": ["Some of these results are doubtful; see the notes after them."], "notes_on_the_results": {"doubts": ["At 3.29 Å, the correction to the densest mesh is over half the size of r²SCAN's binding energy, and a denser one could change it again. The methods share that mesh, so their agreement doesn't test it."]}, "run_times": ["a reference's energy against its size, by r²SCAN in VASP (1 atoms): 53 s on 32 vCPUs (AMD EPYC).", "a reference's energy against its size, by PBEsol in VASP (1 atoms): 31 s on 32 vCPUs (AMD EPYC).", "a reference's energy against its size, by RPBE in VASP (1 atoms): 35 s on 32 vCPUs (AMD EPYC).", "a relaxation by r²SCAN at the quick settings, in VASP, 10 runs (108 to 109 atoms): 159 to 1,139 s each on 32 vCPUs (AMD EPYC, Intel Xeon).", "the strained host, for its stiffness, by r²SCAN in VASP, 6 runs (1 atoms): 191 to 357 s each on 32 vCPUs (AMD EPYC).", "tests of the perfect cell for a distortion and a moment, by r²SCAN in VASP (108 atoms): 1,274 s on 32 vCPUs (AMD EPYC).", "a single point by r²SCAN at the final settings, and on a denser mesh with its density held, in VASP, 7 runs (108 to 109 atoms): 702 to 4,799 s each on 32 vCPUs (AMD EPYC, Intel Xeon).", "a search with the learned potential PET-MAD, 6 runs: 37 to 120 s each on 8 vCPUs (AMD EPYC, Intel Xeon).", "a single point by PBEsol at the final settings, in VASP, 6 runs (108 to 109 atoms): 220 to 2,181 s each on 32 vCPUs (AMD EPYC, Intel Xeon).", "a single point by RPBE at the final settings, in VASP, 6 runs (108 to 109 atoms): 363 to 3,356 s each on 32 vCPUs (AMD EPYC, Intel Xeon)."]}